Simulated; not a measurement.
{"formula": "KNa5Te3", "space_group": "Cmcm", "property": "electric field gradients and quadrupole couplings", "method": {"name": "r²SCAN+rVV10", "program": "dft", "known_error": "In our tests on 74 crystals, 83 quadrupole couplings of various elements lay typically 10% from the measured ones, and within 25% four times in five, though small ones can be far off."}, "notes": ["The gradients are for atoms at rest. Vzz is the tensor's principal value of largest size. A coupling is the size of eQVzz/h, for the isotope's tabulated quadrupole moment Q (Stone, IAEA, INDC(NDS)-0833, 2021). A site's number counts its element's sites in the structure's order.", "Spin–orbit coupling is left out, which can move the gradients at and beside Te. In our tests it moved some heavy elements' by next to nothing, and Bi's in Bi₂Se₃ by over half.", "The remaining notes are on the crystal's structure and ground state.", "The gap in r²SCAN+rVV10 is typically 20 to 30% too narrow, by our tests.", "With spin–orbit coupling a gap in r²SCAN+rVV10 is usually too narrow, so it needn't be nearer the real one than the gap without."], "caution": "Some of these results are doubtful; see the notes after them.", "values": {"sites": {"K": {"Vzz_1e21_V_per_m2": 1.54, "asymmetry": 0.11, "isotope": "39K", "quadrupole_coupling_size_MHz": 2.24, "highest_NQR_line_MHz": 1.12}, "Na1": {"Vzz_1e21_V_per_m2": 0.85, "asymmetry": 0.08, "Vzz_axis": "at 51° to its shortest bond (to Na)", "isotope": "23Na", "quadrupole_coupling_size_MHz": 2.15, "highest_NQR_line_MHz": 1.08}, "Na2": {"Vzz_1e21_V_per_m2": -0.55, "asymmetry": 0.13, "Vzz_axis": "at 14° to its shortest bond (to Te)", "isotope": "23Na", "quadrupole_coupling_size_MHz": 1.39, "highest_NQR_line_MHz": 0.695}, "Na3": {"Vzz_1e21_V_per_m2": 0.173, "asymmetry": 0.11, "Vzz_axis": "at 86° to its shortest bond (to Te)", "isotope": "23Na", "quadrupole_coupling_size_MHz": 0.435, "highest_NQR_line_MHz": 0.218}, "Te1": {"Vzz_1e21_V_per_m2": 6.06, "asymmetry": 0.49}, "Te2": {"Vzz_1e21_V_per_m2": -2.94, "asymmetry": 0.96}}}, "structure": {"cell": {"a": 5.003, "b": 16.91, "c": 13.866}, "sites": [["K", "4c", 0, 0.1357, 0.25], ["Na", "4a", 0, 0, 0], ["Na", "8f", 0, 0.1934, 0.5662], ["Na", "8f", 0, 0.4556, 0.1373], ["Te", "4c", 0, 0.9168, 0.25], ["Te", "8f", 0, 0.3738, 0.5576]], "relaxed_in": "r²SCAN+rVV10", "starting_structure": "a calculated one from the Alexandria database"}, "ground_state": {"method": "r²SCAN+rVV10", "program": "dft", "energy_above_hull_meV_per_atom": 48, "magnetic_order": "none"}, "notes_on_the_results": {"notes": ["Where the asymmetry is near 1, Vzz's sign and axis say little."]}, "run_times": {"this_property": ["r²SCAN+rVV10 single point with electric field gradients (18 atoms, 80 k-points): 14 s on 16 vCPUs (Intel Xeon)."]}}